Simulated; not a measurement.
{"material": "amorphous SiO₂/largely crystalline HfO₂ with an oxide layer of 75% La and 25% Tc", "family": "dipole layers between amorphous silica and largely crystalline hafnia", "design": {"dopant": "La", "codopant": "Tc", "share": 25}, "added_cations_1e14_per_cm2": {"La": 5.44, "Tc": 1.81}, "method": "Learned potentials made this structure. NEP89 quenched the two films, and PET-MAD relaxed them, and then, with every mass set to 25 u, melted the middle of the stack at 5000 K, held it at 3200 K for 4.5 ps, cooled it to 1400 K in 9 ps and then to 100 K, and relaxed it. r²SCAN at 500 eV (PAW, Γ point, dipole correction) then relaxed it for up to 12 steps, towards 0.12 eV/Å. Atoms tagged 0 stayed where the potentials put them, and those tagged 2 moved as one body. The undoped stacks' and crystalline oxides' values were calculated beforehand in the DFT code, with the same PAW files. A threshold shift is the vacuum step of a blank, which is the same stack with a layer of HfO₂, less this stack's. In trials with Tc alone, no chain of bonds joined the silica to the hafnia in 8 of 11 cells. The shift of such a cell is that of two separate faces with the oxide between them, and not of a bonded gate stack.", "check_against_measurements": "This method missed its check: for six elements, differences between mean shifts were 0.32 V off, where 0.25 was allowed and predicting no change gives 0.44. That supports a large change's direction, and not its size. The other quantities are unchecked. No measured shift was compared for Tc.", "limits": "There is no silicon channel, gate metal or fixed charge, and the layer was put at the interface by hand. The potentials have no explicit long-range electrostatics. PET-MAD's energies favour large dipoles more than r²SCAN's do, so it probably exaggerates differences between layers. The slab's free faces can set its gap. The melt's height is fixed by an assumed volume for each oxide, which the added thickness mostly repeats.", "note": "This is one small glass. Its step scatters from glass to glass by 0.6 to 1.2 V, depending on the layer, so only the mean of many is a prediction. A state's shares are as the DFT code divides it among the atoms, and another division would give other shares.", "zero_of_the_shifts": "The blank only adds HfO₂ to HfO₂, which should shift nothing, yet its vacuum step lies 0.26 ± 0.05 V from that of the stack with no layer, for an unknown cause. So the zero of these shifts is unsure by about that much, and those from the blank were mostly more negative than the measured ones.", "threshold_shift_of_all_cells_V": {"mean": -0.511, "standard_error": 0.071, "cells": 113, "mean_from_the_stack_with_no_layer": -0.247}, "r2SCAN": {"vacuum_step_hafnia_less_silica_eV": -1.473, "slab_gap_eV": 1.442, "highest_filled_state_shares": {"O": 0.93, "Si": 0.02, "Hf": 0.0, "La": 0.05, "Tc": 0.0}, "lowest_empty_state_shares": {"O": 0.49, "Si": 0.0, "Hf": 0.0, "La": 0.03, "Tc": 0.48}, "threshold_shift_V": -0.076, "largest_force_left_eV_per_angstrom": 0.086, "dopants": {"La": {"effective_coordination_number": 4.71, "oxygen_bond_angstrom": 2.371, "share_of_its_oxygens_on_Si": 0.41, "share_of_its_oxygens_on_Hf": 0.48}, "Tc": {"effective_coordination_number": 3.98, "oxygen_bond_angstrom": 1.715, "share_of_its_oxygens_on_Si": 0.0, "share_of_its_oxygens_on_Hf": 0.25}}, "Si_O_Si_bridges": 42, "oxygens_on_one_Si": 12, "O_O_bonds": 0}, "structure_from_the_learned_potentials": {"cell_angstrom": [10.5, 10.5, 30.0], "elements": "O O Si O O O O O O O Si O O O Si Si O O Si Si O O Si Si O O Si O Si Si O Si Si Si Si Si O Si Si O Si O Si O O O O O Si O O O O O O Si O O O O O O O Si O O Si O O O O O Hf O O Hf O O O O O Hf Hf Hf O Hf O O O O Hf O O O Hf O O Hf Hf O O O O O O O Hf O O O Hf Hf Hf O O O O O O O O Hf O O O Hf Hf Hf O Hf O Hf O O Hf O O O O Hf Hf Hf O O O O O La La La O O O La O O La O La O O O Tc Tc O O O O", "tags": "010111010010110100001001011111000111000000000101000011110111110111111000211212212211112222212211112211211212211121122121221121121222211211221221111111111111111111111111", "positions_angstrom": [[8.918, 8.432, 8.246], [6.983, 0.909, 13.148], [9.775, 1.052, 7.013], [7.697, 9.822, 10.036], [0.883, 7.437, 12.85], [5.617, 0.828, 10.853], [4.837, 8.443, 7.844], [1.307, 3.722, 17.458], [6.283, 1.078, 8.46], [0.777, 1.049, 6.425], [6.132, 6.367, 10.94], [5.702, 6.305, 5.416], [0.762, 0.433, 11.03], [5.003, 6.883, 9.862], [7.134, 6.383, 6.288], [1.303, 3.538, 13.34], [3.78, 4.45, 5.161], [2.109, 9.531, 5.3], [1.842, 8.138, 6.142], [5.511, 2.351, 7.814], [5.718, 6.664, 12.494], [2.535, 3.349, 7.115], [4.111, 5.93, 5.812], [8.839, 3.276, 10.206], [6.579, 3.515, 7.592], [1.192, 1.918, 13.187], [0.509, 1.432, 9.784], [2.274, 4.347, 9.514], [1.774, 0.649, 12.321], [8.439, 8.36, 9.82], [4.159, 5.885, 7.436], [8.142, 3.76, 7.314], [2.794, 3.078, 8.684], [8.889, 4.746, 12.97], [10.294, 6.975, 11.77], [1.74, 2.882, 18.792], [8.94, 2.442, 6.713], [2.239, 0.499, 5.998], [9.228, 8.556, 6.656], [8.087, 7.658, 5.886], [5.133, 6.892, 8.279], [8.111, 5.044, 6.289], [3.501, 2.99, 5.85], [4.367, 2.756, 8.883], [4.866, 2.257, 6.34], [10.365, 2.79, 10.382], [2.849, 6.98, 5.493], [6.17, 4.776, 10.748], [3.508, 9.333, 8.174], [3.264, 0.193, 7.28], [6.653, 6.576, 7.83], [2.259, 8.384, 7.711], [7.454, 7.208, 10.388], [0.314, 5.714, 10.837], [9.088, 6.332, 12.708], [4.253, 10.438, 11.083], [0.204, 7.961, 6.198], [9.745, 8.159, 10.783], [7.826, 1.993, 10.332], [2.787, 6.463, 11.021], [4.584, 9.3, 12.108], [2.082, 4.204, 12.124], [8.663, 4.085, 8.825], [6.927, 0.719, 9.892], [3.606, 9.834, 9.704], [8.511, 4.044, 11.563], [1.873, 5.204, 10.821], [1.925, 1.792, 9.127], [10.239, 4.011, 13.543], [9.102, 10.183, 6.403], [2.8, 1.732, 5.068], [9.939, 0.973, 8.632], [10.311, 8.047, 24.506], [2.998, 5.987, 18.195], [2.229, 8.488, 16.821], [6.811, 2.8, 24.508], [2.927, 3.62, 19.593], [1.564, 4.093, 24.88], [3.311, 1.324, 23.118], [0.759, 6.248, 16.219], [10.309, 9.299, 22.922], [3.311, 2.798, 24.506], [3.769, 7.875, 17.934], [10.345, 9.324, 20.768], [6.843, 3.746, 16.705], [0.011, 7.144, 17.82], [8.561, 1.654, 24.932], [3.311, 6.575, 23.12], [6.812, 6.574, 23.12], [8.56, 9.343, 24.88], [8.561, 5.462, 23.407], [8.453, 7.121, 17.71], [10.312, 6.577, 23.116], [1.56, 1.652, 24.93], [10.161, 4.414, 20.761], [5.871, 2.718, 19.235], [3.534, 6.331, 15.145], [1.362, 10.102, 17.855], [3.311, 8.049, 24.507], [5.061, 1.652, 24.932], [8.71, 0.165, 21.286], [10.074, 8.894, 16.961], [10.31, 1.326, 23.12], [4.946, 4.064, 13.975], [5.124, 10.296, 21.212], [5.062, 6.902, 24.932], [7.933, 6.633, 19.569], [6.81, 9.298, 22.924], [10.31, 4.049, 22.926], [5.388, 7.924, 16.874], [3.4, 9.384, 20.75], [7.01, 9.562, 20.724], [6.812, 8.047, 24.507], [2.083, 1.404, 18.337], [8.681, 8.161, 20.755], [5.057, 4.093, 24.881], [8.558, 4.094, 24.882], [1.639, 10.222, 21.278], [6.811, 1.325, 23.12], [9.905, 5.741, 19.283], [8.563, 6.902, 24.932], [5.061, 0.212, 23.407], [4.986, 5.115, 21.264], [8.309, 0.548, 15.562], [3.311, 4.048, 22.922], [3.243, 5.445, 20.281], [6.676, 4.022, 20.743], [1.56, 0.213, 23.405], [3.342, 9.704, 18.781], [5.061, 5.463, 23.408], [5.06, 9.342, 24.88], [8.56, 0.214, 23.407], [6.811, 4.047, 22.924], [1.466, 5.377, 21.231], [2.426, 5.143, 16.265], [1.559, 9.343, 24.878], [7.377, 0.198, 19.083], [10.32, 0.086, 19.188], [3.311, 9.297, 22.923], [10.311, 2.798, 24.508], [8.934, 1.511, 19.369], [1.56, 5.463, 23.408], [1.56, 6.902, 24.932], [8.334, 5.38, 21.292], [9.305, 9.777, 13.336], [0.862, 8.263, 19.33], [1.878, 3.797, 14.821], [7.282, 9.142, 17.247], [5.904, 3.208, 12.277], [10.438, 2.395, 15.938], [9.03, 2.244, 17.62], [8.461, 3.005, 20.624], [6.505, 8.146, 19.432], [0.749, 8.733, 14.863], [4.173, 3.764, 17.03], [3.688, 7.508, 20.167], [5.879, 5.789, 14.795], [6.675, 5.191, 19.204], [3.389, 7.565, 12.789], [0.394, 2.831, 19.778], [1.943, 9.867, 13.239], [6.951, 8.907, 14.612], [7.849, 10.281, 14.081], [5.603, 2.897, 17.478], [5.563, 1.328, 16.841], [3.236, 1.078, 11.698], [0.952, 0.408, 16.055], [7.654, 4.43, 13.913]]}, "structure_after_r2SCAN": {"cell_angstrom": [10.5, 10.5, 30.0], "elements": "O O Si O O O O O O O Si O O O Si Si O O Si Si O O Si Si O O Si O Si Si O Si Si Si Si Si O Si Si O Si O Si O O O O O Si O O O O O O Si O O O O O O O Si O O Si O O O O O Hf O O Hf O O O O O Hf Hf Hf O Hf O O O O Hf O O O Hf O O Hf Hf O O O O O O O Hf O O O Hf Hf Hf O O O O O O O O Hf O O O Hf Hf Hf O Hf O Hf O O Hf O O O O Hf Hf Hf O O O O O La La La O O O La O O La O La O O O Tc Tc O O O O", "tags": "010111010010110100001001011111000111000000000101000011110111110111111000211212212211112222212211112211211212211121122121221121121222211211221221111111111111111111111111", "positions_angstrom": [[8.918, 8.432, 8.246], [7.066, 1.074, 12.957], [9.775, 1.052, 7.013], [7.674, 9.831, 10.04], [0.838, 7.449, 12.808], [5.597, 0.866, 10.826], [4.837, 8.443, 7.844], [0.897, 4.148, 17.474], [6.283, 1.078, 8.46], [0.777, 1.049, 6.425], [6.106, 6.393, 10.929], [5.702, 6.305, 5.416], [0.76, 0.469, 11.045], [4.982, 6.906, 9.858], [7.134, 6.383, 6.288], [1.226, 3.606, 13.352], [3.78, 4.45, 5.161], [2.109, 9.531, 5.3], [1.842, 8.138, 6.142], [5.511, 2.351, 7.814], [5.67, 6.693, 12.475], [2.535, 3.349, 7.115], [4.111, 5.93, 5.812], [8.826, 3.283, 10.21], [6.579, 3.515, 7.592], [1.226, 1.985, 13.198], [0.502, 1.449, 9.783], [2.267, 4.334, 9.529], [1.777, 0.71, 12.324], [8.417, 8.374, 9.809], [4.159, 5.885, 7.436], [8.142, 3.76, 7.314], [2.794, 3.078, 8.684], [8.8, 4.766, 12.954], [10.25, 6.98, 11.731], [1.281, 3.178, 18.729], [8.94, 2.442, 6.713], [2.239, 0.499, 5.998], [9.228, 8.556, 6.656], [8.087, 7.658, 5.886], [5.133, 6.892, 8.279], [8.111, 5.044, 6.289], [3.501, 2.99, 5.85], [4.367, 2.756, 8.883], [4.866, 2.257, 6.34], [10.354, 2.804, 10.39], [2.849, 6.98, 5.493], [6.136, 4.803, 10.722], [3.508, 9.333, 8.174], [3.264, 0.193, 7.28], [6.653, 6.576, 7.83], [2.259, 8.384, 7.711], [7.431, 7.224, 10.383], [0.264, 5.736, 10.779], [9.052, 6.34, 12.674], [4.244, 10.473, 11.069], [0.204, 7.961, 6.198], [9.717, 8.189, 10.774], [7.829, 1.995, 10.315], [2.735, 6.507, 10.936], [4.598, 9.36, 12.114], [1.997, 4.296, 12.143], [8.663, 4.085, 8.825], [6.92, 0.732, 9.89], [3.592, 9.843, 9.706], [8.451, 4.057, 11.548], [1.825, 5.237, 10.791], [1.919, 1.796, 9.122], [10.128, 3.986, 13.53], [9.102, 10.183, 6.403], [2.8, 1.732, 5.068], [9.939, 0.973, 8.632], [9.824, 8.324, 24.405], [2.82, 6.204, 18.125], [1.904, 8.622, 16.856], [6.324, 3.076, 24.407], [2.503, 3.818, 19.561], [1.077, 4.369, 24.779], [2.824, 1.6, 23.018], [0.448, 6.499, 16.119], [9.822, 9.575, 22.821], [2.824, 3.074, 24.405], [3.488, 8.163, 17.945], [9.859, 9.572, 20.663], [6.41, 4.042, 16.661], [-0.424, 7.335, 17.718], [8.074, 1.93, 24.832], [2.824, 6.851, 23.02], [6.325, 6.85, 23.019], [8.073, 9.619, 24.779], [8.074, 5.738, 23.307], [8.004, 7.398, 17.589], [9.825, 6.853, 23.016], [1.073, 1.928, 24.83], [9.678, 4.69, 20.665], [5.451, 2.943, 19.124], [3.316, 6.481, 15.067], [0.939, 10.269, 17.755], [2.824, 8.324, 24.406], [4.574, 1.928, 24.831], [8.243, 0.438, 21.185], [9.746, 9.076, 16.845], [9.824, 1.602, 23.019], [4.81, 4.106, 13.91], [4.644, 10.574, 21.121], [4.575, 7.178, 24.831], [7.446, 6.921, 19.436], [6.323, 9.574, 22.823], [9.823, 4.325, 22.825], [5.009, 8.353, 16.766], [2.914, 9.663, 20.687], [6.525, 9.85, 20.602], [6.326, 8.323, 24.406], [1.431, 1.734, 18.056], [8.163, 8.441, 20.635], [4.57, 4.369, 24.78], [8.071, 4.37, 24.781], [1.14, 10.494, 21.179], [6.324, 1.601, 23.02], [9.403, 5.981, 19.176], [8.076, 7.178, 24.832], [4.574, 0.488, 23.306], [4.531, 5.383, 21.174], [8.205, 0.728, 15.429], [2.824, 4.324, 22.821], [2.803, 5.689, 20.197], [6.228, 4.307, 20.645], [1.073, 0.489, 23.304], [2.884, 10.016, 18.73], [4.574, 5.739, 23.307], [4.573, 9.618, 24.78], [8.073, 0.49, 23.306], [6.324, 4.323, 22.823], [0.991, 5.639, 21.114], [2.137, 5.416, 16.218], [1.072, 9.619, 24.777], [6.948, 0.472, 18.973], [9.864, 0.297, 19.066], [2.824, 9.573, 22.822], [9.824, 3.074, 24.407], [8.529, 1.779, 19.254], [1.073, 5.739, 23.307], [1.073, 7.178, 24.832], [7.84, 5.667, 21.188], [9.248, 9.806, 13.293], [0.365, 8.457, 19.261], [1.726, 3.946, 14.849], [6.906, 9.478, 17.111], [5.774, 3.231, 12.206], [10.317, 2.534, 15.963], [8.666, 2.457, 17.494], [7.997, 3.289, 20.485], [5.972, 8.423, 19.322], [0.622, 8.784, 14.786], [3.73, 3.791, 16.949], [3.205, 7.783, 20.142], [5.73, 5.816, 14.738], [6.187, 5.472, 19.107], [3.315, 7.634, 12.705], [-0.052, 3.091, 19.73], [1.934, 9.912, 13.228], [6.784, 9.131, 14.479], [7.802, 10.421, 13.966], [5.228, 3.061, 17.371], [5.334, 1.496, 16.718], [3.237, 1.125, 11.685], [0.675, 0.459, 15.9], [7.553, 4.5, 13.899]]}, "run_times": ["melt and quench of 2 cells with the learned potential PET-MAD, 64 runs (168 atoms): 2,134 to 11,784 s each on 4 vCPUs (AMD EPYC, Intel Xeon).", "r²SCAN relaxation, 128 runs (168 atoms): 155 to 1,141 s each on 16 vCPUs (AMD EPYC, Intel Xeon).", "HSE06 single point, 4 runs (168 atoms): 984 to 2,833 s each on 16 vCPUs (AMD EPYC, Intel Xeon)."]}